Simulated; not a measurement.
{"formula": "Ta5MnRu4", "space_group": "P4/mmm", "property": "orbital make-up of the electronic states", "method": {"name": "r²SCAN, with Löwdin's projections of the states", "program": "our DFT code", "known_error": "In our tests on 61 crystals, our DFT code and VASP agreed within 0.05 eV on a centre and 1 point on a share nine times in ten, but another choice of orbitals often changes a share by 10 to 60% of itself, and typically moves a centre by 0.1 eV, or by 0.3 for an early metal's d and 0.7 for a metal's p."}, "notes": ["Our DFT code projects the states on free atoms' orbitals, made orthogonal by Löwdin's method, and our own script averages over energy, so counts and shares are approximate.", "A shell's centre is the mean energy of the middle 80% of its filled states, over all its element's atoms, and its marks are the means around their 10% and 90% points. Its count includes its share of the bonds, so a formally empty shell has one too.", "Energies are from the Fermi level, and states are counted down to −12 eV, or −17 for Ta 5d. A shell may have gaps between its marks, so its centre is a mean and needn't be a level. Weight in a distant band can pull a mark far out, and the centre too.", "Densities of states are of both spins, and are converged to about 5%, except beside narrow peaks and in dips. Those at the Fermi level are averaged over about 0.1 eV, so beside a steep edge they take in its tail.", "The rest of the states lies in shells that aren't named, such as most elements' outer s, or in no orbital, as between the atoms. Most metals' empty p shells aren't projected on, so their neighbours' counts and shares take in part of that weight.", "These states are calculated without spin–orbit coupling, which would split Ta 5d."], "caution": "The crystal's structure or ground state is in some doubt; see the notes after the results.", "structure": {"cell": {"a": 3.052, "c": 16.569}, "sites": [["Ta", "1a", 0, 0, 0], ["Ta", "2g", 0, 0, 0.205], ["Ta", "2g", 0, 0, 0.408], ["Mn", "1d", 0.5, 0.5, 0.5], ["Ru", "2h", 0.5, 0.5, 0.0969], ["Ru", "2h", 0.5, 0.5, 0.3122]], "relaxed_in": "r²SCAN", "starting_structure": "a calculated one from the Alexandria database"}, "values": {"filled_shells": {"Ta 5d": {"electrons_per_atom": 3.8, "centre_eV": -3.34, "lower_mark_eV": -5.4, "upper_mark_eV": -0.9}, "Mn 3d": {"electrons_per_atom": 6.0, "centre_eV": -2.27, "lower_mark_eV": -4.1, "upper_mark_eV": -1.1}, "Ru 4d": {"electrons_per_atom": 7.3, "centre_eV": -3.37, "lower_mark_eV": -5.3, "upper_mark_eV": -1.4}}, "states_at_the_fermi_level_per_eV_per_atom": 0.77, "mean_states_per_eV_per_atom_in_ranges_from_the_fermi_level": {"−1.5 to 0 eV": 0.53, "−0.3 to 0 eV": 0.82, "0 to 0.3 eV": 0.64, "0 to 1.5 eV": 1.14}, "shares_at_the_fermi_level_percent": {"Ta 5d": 47, "Ru 4d": 37, "Mn 3d": 5, "the rest": 11}, "states_at_the_fermi_level_per_eV_per_atom_of_its_element": {"Ta 5d": 0.72, "Mn 3d": 0.35, "Ru 4d": 0.72}}, "ground_state": {"method": "r²SCAN", "program": "our DFT code", "energy_above_hull_meV_per_atom": 69, "magnetic_order": "antiferromagnetic", "kind_of_order_is_decided_in_this_method": false}, "notes_on_the_results": {"notes": ["Within 1.5 eV of the Fermi level the density of states, per eV and atom and averaged over about 0.1 eV, is highest (1.63) at +1.05 eV. Within 1.5 eV of the Fermi level it is lowest (0.27) at −0.75 eV.", "The remaining notes are on the crystal's structure and ground state.", "The magnetic order is undecided, since the lowest states are too close to rank with confidence. DFT often gives a metal weak moments that the real one lacks, so this one's may not be real."]}, "run_times": {"this_property": ["Our DFT code, r²SCAN single point with density of states (20 atoms, 432 k-points, 1,323-point k-mesh for the density of states, spin-polarised): 4.6 min on 16 vCPUs (AMD EPYC)."]}}